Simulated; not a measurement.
{"formula": "In3AlAs4", "space_group": "P-43m", "property": "a dopant's or impurity's charge states, levels and formation energy", "of": {"defect": "I on As's site"}, "series": ["Guests on As's site in In3AlAs4 (P-43m)", "I on As's site in different crystals"], "results": {"r²SCAN+rVV10": {"method": {"name": "r²SCAN+rVV10 supercell at one k-point, searched from several starting structures in PBEsol, corrected for its size, and set against HSE06's band edges, with the energies of the states that are stable or nearly so from a larger supercell of 96 atoms at four k-points", "program": "VASP 6.6.1 for the supercells and the alignment of the band edges, and our DFT code for the host's permittivities, gap in HSE06 and competing phases, with our own scripts for the search, the relaxations and the size correction", "known_error": "As it's run here, against 16 measured levels of s and p elements on a site (12 in Si or Ge), this method was 0.09 eV off on average, or 7% of the gap (34% at worst), where guessing mid-gap is 31% off. That passed our mark. It gave no value for 2 more. The tests of the method as it's run here weren't blind: the calculation, and our rules for which values count, were refined after results on those cases had been seen, though nothing was fitted to them. Formation energies were checked only for 8 interstitial 3d metals in Si, and were 0.43 eV (16%) from measured ones on average, and mostly too low.", "formation_energies": "They are VASP's, all lowered by 0.04 eV, which is our DFT code's difference from it on single points at a charge of +2, each with its own elements. That is because VASP's PAW files here are lighter."}, "values": {"host_band_gap_in_HSE06_eV": 1.04, "stable_charges": [2, 1, 0], "transition_levels": [{"charges": "+2/+1", "rests_on": "a hydrogen-like model with r²SCAN's band mass", "above_valence_band_eV": 1.01, "below_conduction_band_eV": 0.02, "kind": "shallow donor"}, {"charges": "+1/0", "rests_on": "a hydrogen-like model with r²SCAN's band mass", "above_valence_band_eV": 1.03, "below_conduction_band_eV": 0.0, "kind": "shallow donor"}], "formation_energy_with_fermi_level_at_valence_band_top_eV": {"+2": -0.05, "+1": 0.97, "0": 2.0}, "formation_energy_with_fermi_level_in_mid_gap_eV": 0.99, "growth_for_these_energies": {"favours_the_defect": "most", "chemical_potentials_from_elements_at_0_K_eV": {"I": -1.06, "As": -0.72}, "in_equilibrium_with": ["the phases into which the crystal would decompose, in its place", "I₂ gas at 1000 K and 1 bar", "elemental In", "solid InAs from the Materials Project"]}}, "bader_charges": {"method": "Bader's partition of r²SCAN+rVV10's density in our DFT code, on VASP's structures and spins, in units of e. They are usually much smaller than formal charges.", "by_the_cell's_charge": {"+2": {"guest": -0.57, "atom_that_it_replaces": -1.15, "nearest_neighbours": [{"element": "In", "count": 3, "mean_charge": 0.86, "in_the_perfect_crystal": 0.84}, {"element": "Al", "count": 1, "mean_charge": 2.05, "in_the_perfect_crystal": 2.08}]}}}, "second_code": {"method": "Our DFT code repeated the stable states in r²SCAN+rVV10 as single points on VASP's structures and spins, with its own PAW files and its own energies of the elements. It then searched each for a lower electronic state, with the spin free and the atoms held. The structures, the band edges, any change in a larger supercell and any hydrogen-like estimate are taken from the first calculation, so those aren't checked.", "formation_energy_from_the_elements_in_mid_gap": {"VASP_eV": 0.7, "dft_eV": 0.65, "difference_as_percent": -6.2}, "search_by_charge": {"+2": "It found no state more than 0.05 eV lower."}}}, "HSE06": {"method": {"name": "HSE06 supercell at one k-point, with the atoms relaxed from where r²SCAN+rVV10 left them after a search in PBEsol, and corrected for its size, with r²SCAN+rVV10's changes of energy in a larger supercell of 96 atoms at four k-points", "program": "Our DFT code, after the semilocal runs in VASP 6.6.1, with our own scripts for the search, the relaxations and the size correction", "known_error": "As it's run here, against 18 measured levels of s and p elements on a site (13 in Si or Ge), this method was 0.08 eV off on average, or 9% of the gap (36% at worst), and mostly too high, where guessing mid-gap is 32% off. That passed our mark. The tests of the method as it's run here weren't blind: the calculation, and our rules for which values count, were refined after results on those cases had been seen, though nothing was fitted to them."}, "values": {"host_band_gap_eV": 1.04, "stable_charges": [2, 1, 0], "transition_levels": [{"charges": "+2/+1", "rests_on": "a hydrogen-like model with r²SCAN's band mass", "above_valence_band_eV": 1.02, "below_conduction_band_eV": 0.02, "kind": "shallow donor"}, {"charges": "+1/0", "rests_on": "a hydrogen-like model with r²SCAN's band mass", "above_valence_band_eV": 1.04, "below_conduction_band_eV": 0.0, "kind": "shallow donor"}]}, "second_code": {"method": "For a random sample, VASP repeated this study in HSE06 with its own PAW files, from the same structures of r²SCAN's, which it relaxed. It shares the host's gap, the step from the supercell's k-point to the valence-band top, the permittivity and r²SCAN's changes in a larger supercell. It tried only the spins that r²SCAN had, and made no search for a lower state.", "formation_energy_from_the_elements_in_mid_gap": {"dft_eV": 0.63, "VASP_eV": 0.62, "difference_as_percent": -1.0}, "result": "Neither code has a settled deep level."}}, "DD-RSH-CAM": {"method": {"name": "DD-RSH-CAM supercell at one k-point, with the atoms relaxed from where r²SCAN+rVV10 left them after a search in PBEsol, and corrected for its size, with r²SCAN+rVV10's changes of energy in a larger supercell of 96 atoms at four k-points", "program": "Our DFT code, after the semilocal runs in VASP 6.6.1, with our own scripts for the search, the relaxations and the size correction", "known_error": "As it's run here, against 16 measured levels of s and p elements on a site (13 in Si or Ge), this method was 0.10 eV off on average, or 10% of the gap (42% at worst), and mostly too high, where guessing mid-gap is 31% off. That passed our mark. It gave no value for 2 more. The tests of the method as it's run here weren't blind: the calculation, and our rules for which values count, were refined after results on those cases had been seen, though nothing was fitted to them."}, "values": {"host_band_gap_eV": 1.15, "stable_charges": [2, 1, 0], "transition_levels": [{"charges": "+2/+1", "rests_on": "a hydrogen-like model with r²SCAN's band mass", "above_valence_band_eV": 1.13, "below_conduction_band_eV": 0.02, "kind": "shallow donor"}, {"charges": "+1/0", "rests_on": "a hydrogen-like model with r²SCAN's band mass", "above_valence_band_eV": 1.15, "below_conduction_band_eV": 0.0, "kind": "shallow donor"}]}, "second_code": {"method": "For a random sample, VASP repeated this study in DD-RSH-CAM with its own PAW files, from the same structures of r²SCAN's, which it relaxed. It shares the host's gap, the step from the supercell's k-point to the valence-band top, the permittivity and r²SCAN's changes in a larger supercell. It tried only the spins that r²SCAN had, and made no search for a lower state.", "result": "Neither code has a settled deep level."}}}, "agreement": "The functionals r²SCAN+rVV10, HSE06 and DD-RSH-CAM agree that this defect can turn positive (a donor level), and that it is stable at a charge of +2, +1 and 0. A level counts here however deep it is, and needn't dope the crystal. Of the levels that can be compared, (+2/+1) differs most: r²SCAN+rVV10, HSE06 and DD-RSH-CAM make it shallow by the same hydrogen-like model, and differ by 1% of the gap. These results aren't independent: the hybrids start from r²SCAN+rVV10's structures and spins, or from each other's, and try no other charge, and r²SCAN+rVV10 takes HSE06's band edges.", "formation_energy_from_the_elements_in_mid_gap": {"about": "The guest comes from its element at 0 K, and any atom that it replaces returns to its own, so no compound limits their chemical potentials. The Fermi level is in the middle of HSE06's gap, and each method has its own lowest charge there. The elements have r²SCAN's structures and magnetic orders in each method, but for weak moments and moves worth under 0.05 eV, and any change that r²SCAN found in a larger supercell is added in each. Unless it's noted otherwise, the r²SCAN and rev-vdW-DF2 values are VASP's, shifted by our DFT code's difference from it on single points in r²SCAN. The HSE06 value comes from the same code and supercells as its levels, with no dispersion forces. The rev-vdW-DF2 value comes from single points in VASP on r²SCAN's structures and spins, at each charge within 0.5 eV of the lowest in r²SCAN. HSE06's and rev-vdW-DF2's formation energies haven't been checked against measurements.", "r²SCAN+rVV10": {"program": "VASP, shifted towards our DFT code", "charge": 2, "energy_eV": 0.65}, "HSE06": {"program": "our DFT code", "charge": 2, "energy_eV": 0.63, "by_charge_with_fermi_level_at_valence_band_top_eV": {"+2": -0.41}}, "rev-vdW-DF2": {"program": "VASP, shifted towards our DFT code", "charge": 2, "energy_eV": 0.65}, "agreement": {"on_the_sign": "they agree", "spread_eV": 0.02, "spread_as_percent_of_the_mean_size": 3}}, "explaining_quantities": {"about": "These are for the first supercell, and the charges that came out stable, except those whose energy is only an estimate. Each functional relaxes from the last one's structure, and stops once it's predicted to gain under 8 meV more (16 in r²SCAN, after its first step), so distances may be a few hundredths of an Å off its own minimum, or still the last one's. One k-point can split bonds that should be equal, by as much as 6% for a soft centre in a narrow gap, and so a splitting of that size doesn't show a real distortion. A guest's move off its site may be false too. Orbitals are Kohn–Sham ones at the supercell's one k-point, which misses the band edges, and count from that functional's own valence-band top with no correction for the cell's charge, so they aren't transition levels. The nearest atoms needn't all be bonded.", "host_band_edges_on_r²SCAN+rVV10's_structure_with_the_mean_potentials_aligned": {"r²SCAN+rVV10": {"valence_band_top_eV": 0.0, "conduction_band_bottom_eV": 0.74}, "HSE06": {"valence_band_top_eV": -0.17, "conduction_band_bottom_eV": 0.87}}, "host_static_permittivity_in_r²SCAN_principal_values": [13.6, 13.6, 13.6], "r²SCAN+rVV10": {"moments_and_shares": "within VASP's atomic spheres", "nearest_atoms_of_the_replaced_atom_Å": {"Al": [2.48], "In": [2.62, 2.62, 2.62]}, "by_charge": {"+2": {"no_atom_moved_in_this_functional": true, "nearest_atoms_Å": {"Al": [2.83], "In": [3.03, 3.03, 3.04]}, "guest_off_its_site_Å": 0.02, "largest_move_of_a_host_atom_Å": 0.42, "the_cell's_moment_μB": 0, "highest_filled_orbital": {"eV": -0.59, "percent_on_the_guest": 0}, "lowest_empty_orbital": {"eV": 1.8, "percent_on_the_guest": 3}}}}, "HSE06": {"moments_and_shares": "Hirshfeld's and Voronoi's, in our DFT code", "nearest_atoms_of_the_replaced_atom_Å": {"Al": [2.48], "In": [2.62, 2.62, 2.62]}, "by_charge": {"+2": {"nearest_atoms_Å": {"Al": [2.84], "In": [3.05, 3.05, 3.05]}, "guest_off_its_site_Å": 0.01, "largest_move_of_a_host_atom_Å": 0.43, "the_cell's_moment_μB": 0, "highest_filled_orbital": {"eV": -0.65, "percent_on_the_guest": 0}, "lowest_empty_orbital": {"eV": 2.14, "percent_on_the_guest": 3}}}}, "DD-RSH-CAM": {"moments_and_shares": "Hirshfeld's and Voronoi's, in our DFT code", "nearest_atoms_of_the_replaced_atom_Å": {"Al": [2.48], "In": [2.62, 2.62, 2.62]}, "by_charge": {"+2": {"nearest_atoms_Å": {"Al": [2.83], "In": [3.04, 3.04, 3.04]}, "guest_off_its_site_Å": 0.01, "largest_move_of_a_host_atom_Å": 0.42, "the_cell's_moment_μB": 0, "highest_filled_orbital": {"eV": -0.63, "percent_on_the_guest": 0}, "lowest_empty_orbital": {"eV": 2.17, "percent_on_the_guest": 3}}}}}, "structure": {"host": {"relaxed_in": "r²SCAN+rVV10", "relaxed_by": "our DFT code", "cell": {"a": 5.973}, "sites": [["In", "3c", 0, 0.5, 0.5], ["Al", "1a", 0, 0, 0], ["As", "4e", 0.2392, 0.2392, 0.2392]], "starting_structure": "an ordered model of a disordered alloy, made by putting other elements into a structure from the Materials Project or the Crystallography Open Database and relaxing it with the learned potential PET-OMat"}, "defect_in_r²SCAN+rVV10": {"supercell_vectors_Å": [[-5.973, -5.973, 5.973], [-5.973, 5.973, 5.973], [-5.973, 0.0, -11.945]], "the_16_nearest_atoms_from_the_guest_by_charge_Å": {"+2": [["Al", -1.64, -1.64, -1.63], ["In", 1.8, 1.78, -1.67], ["In", -1.67, 1.78, 1.8], ["In", 1.8, -1.68, 1.78], ["As", -2.9, 0.01, -2.89], ["As", 0.01, -2.91, -2.89], ["As", -2.9, -2.91, 0.03], ["As", -0.05, 3.1, -2.9], ["As", -2.91, 3.1, -0.04], ["As", -2.9, -0.07, 3.12], ["As", 3.13, -0.07, -2.89], ["As", -0.04, -2.91, 3.13], ["As", 3.13, -2.92, -0.05], ["As", 0.05, 3.14, 3.16], ["As", 3.17, 3.13, 0.04], ["As", 3.16, 0.03, 3.15]]}}}, "notes": {"on all the methods": ["Charges from +2 to −4 were calculated, in a supercell of 48 atoms whose images lie 10.3 Å apart. There, at one mean-value k-point, away from Γ, VASP relaxed 39 defect structures with PBEsol, and then, with r²SCAN+rVV10, the best at each charge that the defect held. A relaxation stops, often at its first step in the second functional, once it is predicted to gain under 4 meV more in the first or 8 meV in the second (16 after its first step), and that gain is counted. One that runs out of steps may have up to 50 meV left. The size correction (after Kumagai and Oba) uses a static permittivity of 13.6. Of the structures in PBEsol, 4 began from random distortions, at a charge of +2. Where PBEsol left other forms near the best there, the lowest few were relaxed in r²SCAN+rVV10 too. Last, two in PBEsol began from the best structure of a nearby charge. That stage found no clearly lower state that is counted.", "Only the nearest neighbours are listed, so longer bonds may be left out.", "Every value leaves out spin–orbit coupling, which in r²SCAN+rVV10 narrows the host's gap by 0.10 eV (14%).", "The host was relaxed with its symmetry kept. On a coarser k-mesh that both codes took, VASP's gap with the supercell's PAW files differs from our DFT code's in HSE06 by −0.013 eV (−1.3%), and in DD-RSH-CAM by −0.074 eV (−6.4%). The conduction-band bottom is set by our DFT code's gap, so depths below it from VASP's cells would change by as much against VASP's own.", "DD-RSH-CAM's share of exact exchange comes from the electronic permittivity in r²SCAN, and wasn't made self-consistent. Fitted to the screening in the random-phase approximation on r²SCAN's bands, its inverse range is 1.17 Å⁻¹.", "The search can still miss a lower structure. In 91 settled defects of a random sample, twelve further random starting structures at each charge that they held lowered the least energy at some Fermi level by over 0.1 eV in 11, in r²SCAN's first supercell. The median of those falls was 0.4 eV (17% of the gap), and the largest 1.9 eV. Counting unstable charges too, 27 of 424 states fell by over 0.1 eV. This record's values include no such further random structures.", "To scale any error here, 0.1 eV is 9.6% of this crystal's gap in HSE06. The tests and other runs of ours that the methods' notes cite mostly used earlier builds of the programs."], "on r²SCAN+rVV10": ["Aligned by the mean electrostatic potential, HSE06's valence-band top lies 0.17 eV below r²SCAN+rVV10's, and its conduction-band bottom 0.13 eV above r²SCAN+rVV10's, whose gap is 0.74 eV with the supercell's settings. Unless it is said below, a deep level stays put while those edges move, so its depth changes by that edge's shift.", "With r²SCAN+rVV10, VASP also relaxed the states that are stable or nearly so in a larger supercell, of 96 atoms whose images lie 14.6 Å apart, and corrected them likewise. That changed their energies by −0.06 eV at +2. In that cell they and the perfect crystal were last relaxed with four k-points in place of one, which by itself changed their energies by up to 0.02 eV. The results include those changes, while the structures are the first cell's. Any other charge takes the change of the nearest one that was repeated. Counting from the valence-band top, the first cell alone gave (+2/+1) shallow, about 0.022 eV from the conduction-band bottom by a hydrogen-like model; (+1/0) shallow, under 0.01 eV from the conduction-band bottom by a hydrogen-like model.", "The level (+2/+1) is shallow: no deeper state of its electron was found by a search that began in PBEsol, and a hydrogen-like model with a calculated band mass of 0.076 free-electron masses binds it by roughly 0.022 eV. The level (+1/0) is shallow: no deeper state of its electron was found by a search that began in PBEsol, and a hydrogen-like model with a calculated band mass of 0.076 free-electron masses binds it by under 0.01 eV.", "At a charge of +2, it has 1 Al at 2.83 Å and 3 In at 3.03 Å, where As had 1 Al at 2.47 Å and 3 In at 2.63 Å.", "These energies put the crystal 8 meV per atom above its competing phases of other formulas, which is within the functional's error, so it is taken as level with them, which narrows the chemical potentials' range or fixes them.", "With the Fermi level at the valence-band top, the formation energy is 4.98 eV at a charge of −1, 6.46 eV at −2, 8.57 eV at −3 and 10.91 eV at −4. By these runs those charges are never stable, and in a larger cell the defect may not keep them.", "I₂ is taken as no richer than at 1000 K and 1 bar, and all else is at 0 K. With the Fermi level less than 0.02 eV above the valence-band top its energy is below zero, so it would form until it had pushed the Fermi level back.", "The supercell's shape and volume were held, and the strain around this I reaches its images, so the formation energies may be too high or too low.", "The chemical potentials rest on energies at 0 K in r²SCAN+rVV10, by our DFT code, of the elements, the host and any competing phases, each relaxed within its symmetry and searched for lower magnetic states in small cells. Those phases were picked from lists of known and predicted crystals by earlier calculations and learned potentials' estimates, so one may have been missed. Unmeasured cells that seem to be only the host with a little of the guest weren't counted."], "on HSE06": ["Our DFT code then relaxed the perfect cell and seven of the defect's structures in HSE06, on the same lattice but without dispersion forces. The perfect cell's atoms hardly moved. The valence-band top and the gap of 1.04 eV are HSE06's by our DFT code for the crystal's own cell, whose atoms were relaxed likewise, but on a k-mesh and with its symmetry kept. That hardly changed the gap.", "At each structure's end our DFT code searched for a lower electronic state, with the net spin free. The atoms were held in that search, so it can miss a state that is lower only once they have moved. For the states that count it found none more than 0.03 eV lower.", "With r²SCAN+rVV10, VASP also relaxed the states that are stable or nearly so in a larger supercell, of 96 atoms whose images lie 14.6 Å apart, and corrected them likewise. That changed their energies by −0.06 eV at +2. In that cell they and the perfect crystal were last relaxed with four k-points in place of one, which by itself changed their energies by up to 0.02 eV. HSE06 wasn't run in that cell, and its energies at those charges are given the same changes. Any other charge takes the change of the nearest one that was repeated.", "As the Fermi level rises through the gap, the defect's charge goes from +2 to +1, then 0. (+2/+1) is shallow: no deeper state of its electron was found, and a hydrogen-like model with a calculated band mass of 0.076 free-electron masses binds it by roughly 0.022 eV. (+1/0) is shallow: no deeper state of its electron was found, and a hydrogen-like model with a calculated band mass of 0.076 free-electron masses binds it by under 0.01 eV. No negative state was found to be stable in the gap.", "Counting from the valence-band top, the study from r²SCAN+rVV10's energies, in the same gap, has (+2/+1) shallow, about 0.022 eV from the conduction-band bottom by a hydrogen-like model; (+1/0) shallow, under 0.01 eV from the conduction-band bottom by a hydrogen-like model.", "At a charge of +2, it has 1 Al at 2.84 Å and 3 In at 3.05 Å, where As had 1 Al at 2.47 Å and 3 In at 2.63 Å.", "The defect's own relaxation in HSE06 gained 0.01 eV at +2, 0.04 eV at +1, 0.01 eV at 0, 0.02 eV at −1, 0.01 eV at −2, 0.01 eV at −3 and 0.02 eV at −4.", "A shallow level's depth isn't the hybrid's own, since the model takes the mass and permittivity that the study in r²SCAN used."], "on DD-RSH-CAM": ["Our DFT code then relaxed the perfect cell and seven of the defect's structures in DD-RSH-CAM, on the same lattice but without dispersion forces. The perfect cell's atoms hardly moved. The valence-band top and the gap of 1.15 eV are DD-RSH-CAM's by our DFT code for the crystal's own cell, whose atoms were relaxed likewise, but on a k-mesh and with its symmetry kept. That hardly changed the gap. DD-RSH-CAM's share of exact exchange falls from 100% at short range to 9% at long range, which is the inverse of the crystal's electronic permittivity, and is half way between at 0.4 Å.", "At each structure's end our DFT code searched for a lower electronic state, with the net spin free. The atoms were held in that search, so it can miss a state that is lower only once they have moved. For the states that count it found none more than 0.03 eV lower.", "With r²SCAN+rVV10, VASP also relaxed the states that are stable or nearly so in a larger supercell, of 96 atoms whose images lie 14.6 Å apart, and corrected them likewise. That changed their energies by −0.06 eV at +2. In that cell they and the perfect crystal were last relaxed with four k-points in place of one, which by itself changed their energies by up to 0.02 eV. DD-RSH-CAM wasn't run in that cell, and its energies at those charges are given the same changes. Any other charge takes the change of the nearest one that was repeated.", "As the Fermi level rises through the gap, the defect's charge goes from +2 to +1, then 0. (+2/+1) is shallow: no deeper state of its electron was found, and a hydrogen-like model with a calculated band mass of 0.076 free-electron masses binds it by roughly 0.022 eV. (+1/0) is shallow: no deeper state of its electron was found, and a hydrogen-like model with a calculated band mass of 0.076 free-electron masses binds it by under 0.01 eV. No negative state was found to be stable in the gap.", "Counting from the valence-band top, the study from r²SCAN+rVV10's energies, in HSE06's gap of 1.0 eV, has (+2/+1) shallow, about 0.022 eV from the conduction-band bottom by a hydrogen-like model; (+1/0) shallow, under 0.01 eV from the conduction-band bottom by a hydrogen-like model.", "At a charge of +2, it has 1 Al at 2.83 Å and 3 In at 3.04 Å, where As had 1 Al at 2.47 Å and 3 In at 2.63 Å.", "The defect's own relaxation in DD-RSH-CAM gained 0.00 eV at +2, 0.01 eV at +1, 0.01 eV at 0, 0.02 eV at −1, 0.01 eV at −2, 0.01 eV at −3 and 0.01 eV at −4.", "A shallow level's depth isn't the hybrid's own, since the model takes the mass and permittivity that the study in r²SCAN used."]}, "run_times": ["HSE06 single point, with a search for lower states, in our DFT code (48 atoms): 138 s on 8 vCPUs (AMD EPYC).", "HSE06 relaxation, with a search for lower states, in our DFT code, 8 runs (48 atoms): 60 to 912 s each on 8 vCPUs (AMD EPYC, Intel Xeon).", "HSE06 band edges of the host in our DFT code (8 atoms): 7 s on 16 vCPUs (AMD EPYC).", "HSE06 relaxation of the host's own cell in our DFT code (8 atoms): 22 s on 8 vCPUs (Intel Xeon).", "HSE06 band edges of the host in our DFT code (8 atoms): 18 s on 8 vCPUs (AMD EPYC).", "DD-RSH-CAM single point, with a search for lower states, in our DFT code (48 atoms): 179 s on 8 vCPUs (AMD EPYC).", "DD-RSH-CAM relaxation, with a search for lower states, in our DFT code, 8 runs (48 atoms): 82 to 2,013 s each on 8 vCPUs (AMD EPYC, Intel Xeon).", "DD-RSH-CAM band edges of the host in our DFT code (8 atoms): 8 s on 16 vCPUs (AMD EPYC).", "DD-RSH-CAM relaxation of the host's own cell in our DFT code (8 atoms): 57 s on 8 vCPUs (Intel Xeon).", "DD-RSH-CAM band edges of the host in our DFT code (8 atoms): 63 s on 8 vCPUs (Intel Xeon).", "HSE06 single point of a reference in our DFT code, 2 runs (2 to 4 atoms): 17 to 28 s each on 8 vCPUs (AMD EPYC).", "r²SCAN+rVV10 single point, with a search for lower states, in our DFT code, 2 runs (48 atoms): 31 to 140 s each on 8 vCPUs (AMD EPYC, Intel Xeon).", "r²SCAN+rVV10 single point of a reference in our DFT code, 2 runs (2 to 4 atoms): 7 to 8 s each on 8 vCPUs (Intel Xeon)."]}